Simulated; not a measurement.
{"material": "amorphous SiO₂/largely crystalline HfO₂ with an oxide layer of 50% Nb and 50% Zr", "family": "dipole layers between amorphous silica and largely crystalline hafnia", "design": {"dopant": "Nb", "codopant": "Zr", "share": 50}, "added_cations_1e14_per_cm2": {"Nb": 3.63, "Zr": 3.63}, "method": "Learned potentials made this structure. NEP89 quenched the two films, and PET-MAD relaxed them, and then, with every mass set to 25 u, melted the middle of the stack at 5000 K, held it at 3200 K for 4.5 ps, cooled it to 1400 K in 9 ps and then to 100 K, and relaxed it. r²SCAN at 500 eV (PAW, Γ point, dipole correction) then relaxed it for up to 12 steps, towards 0.12 eV/Å. Atoms tagged 0 stayed where the potentials put them, and those tagged 2 moved as one body. The undoped stacks' and crystalline oxides' values were calculated beforehand in the DFT code, with the same PAW files. A threshold shift is the vacuum step of a blank, which is the same stack with a layer of HfO₂, less this stack's.", "check_against_measurements": "This method missed its check: for six elements, differences between mean shifts were 0.32 V off, where 0.25 was allowed and predicting no change gives 0.44. That supports a large change's direction, and not its size. The other quantities are unchecked. No measured shift was compared for Nb. No measured shift was compared for Zr.", "limits": "There is no silicon channel, gate metal or fixed charge, and the layer was put at the interface by hand. The potentials have no explicit long-range electrostatics. PET-MAD's energies favour large dipoles more than r²SCAN's do, so it probably exaggerates differences between layers. The slab's free faces can set its gap. The melt's height is fixed by an assumed volume for each oxide, which the added thickness mostly repeats.", "note": "This is one small glass. Its step scatters from glass to glass by 0.6 to 1.2 V, depending on the layer, so only the mean of many is a prediction. A state's shares are as the DFT code divides it among the atoms, and another division would give other shares.", "zero_of_the_shifts": "The blank only adds HfO₂ to HfO₂, which should shift nothing, yet its vacuum step lies 0.26 ± 0.05 V from that of the stack with no layer, for an unknown cause. So the zero of these shifts is unsure by about that much, and those from the blank were mostly more negative than the measured ones. This layer's mean shift is negative from the blank and positive from the stack with no layer, so the calculation doesn't show which way it moves a threshold.", "threshold_shift_of_all_cells_V": {"mean": -0.132, "standard_error": 0.067, "cells": 126, "mean_from_the_stack_with_no_layer": 0.133}, "r2SCAN": {"vacuum_step_hafnia_less_silica_eV": -1.704, "slab_gap_eV": 3.364, "highest_filled_state_shares": {"O": 0.95, "Si": 0.0, "Hf": 0.02, "Nb": 0.01, "Zr": 0.02}, "lowest_empty_state_shares": {"O": 0.35, "Si": 0.01, "Hf": 0.07, "Nb": 0.56, "Zr": 0.02}, "threshold_shift_V": 0.154, "largest_force_left_eV_per_angstrom": 0.074, "dopants": {"Nb": {"effective_coordination_number": 5.03, "oxygen_bond_angstrom": 1.946, "share_of_its_oxygens_on_Si": 0.26, "share_of_its_oxygens_on_Hf": 0.53}, "Zr": {"effective_coordination_number": 4.59, "oxygen_bond_angstrom": 2.036, "share_of_its_oxygens_on_Si": 0.33, "share_of_its_oxygens_on_Hf": 0.48}}, "Si_O_Si_bridges": 43, "oxygens_on_one_Si": 10, "O_O_bonds": 0}, "structure_from_the_learned_potentials": {"cell_angstrom": [10.5, 10.5, 30.0], "elements": "O O Si O O O O O O O Si O O O Si Si O O Si Si O O Si Si O O Si O Si Si O Si Si Si Si Si O Si Si O Si O Si O O O O O Si O O O O O O Si O O O O O O O Si O O Si O O O O O Hf O O Hf O O O O O Hf Hf Hf O Hf O O O O Hf O O O Hf O O Hf Hf O O O O O O O Hf O O O Hf Hf Hf O O O O O O O O Hf O O O Hf Hf Hf O Hf O Hf O O Hf O O O O Hf Hf Hf O O O O O O O O O O Nb Nb O O Zr O O O Zr O Zr Nb O O O Zr Nb O", "tags": "01011101001011010000100101111100011100000000010100001111011111011111100021121221221111222221221111221121121221112112212122112112122221121122122111111111111111111111111111", "positions_angstrom": [[8.918, 8.432, 8.603], [3.23, 0.276, 12.237], [9.775, 1.052, 7.369], [8.028, 10.094, 10.337], [9.809, 7.946, 10.926], [5.707, 0.442, 11.293], [4.837, 8.443, 8.201], [8.593, 3.794, 12.206], [6.283, 1.078, 8.817], [0.777, 1.049, 6.782], [6.212, 7.909, 12.333], [5.702, 6.305, 5.773], [1.041, 9.651, 10.152], [4.48, 6.592, 10.068], [7.134, 6.383, 6.645], [8.699, 0.259, 14.8], [3.78, 4.45, 5.518], [2.109, 9.531, 5.657], [1.842, 8.138, 6.499], [5.511, 2.351, 8.171], [6.595, 8.776, 13.628], [2.535, 3.349, 7.472], [4.111, 5.93, 6.168], [7.873, 3.728, 10.7], [6.579, 3.515, 7.948], [1.222, 8.45, 12.629], [0.74, 0.768, 10.014], [3.801, 5.138, 11.862], [0.914, 8.245, 11.07], [8.482, 8.535, 10.194], [4.159, 5.885, 7.792], [8.142, 3.76, 7.671], [2.794, 3.078, 9.041], [1.898, 0.998, 12.705], [3.087, 5.822, 10.559], [8.64, 2.98, 13.648], [8.94, 2.442, 7.07], [2.239, 0.499, 6.355], [9.228, 8.556, 7.012], [8.087, 7.658, 6.243], [5.133, 6.892, 8.636], [8.111, 5.044, 6.646], [3.501, 2.99, 6.207], [4.367, 2.756, 9.24], [4.866, 2.257, 6.697], [0.726, 1.229, 11.59], [2.849, 6.98, 5.85], [6.473, 4.576, 10.933], [3.508, 9.333, 8.53], [3.264, 0.193, 7.636], [6.653, 6.576, 8.187], [2.259, 8.384, 8.068], [7.223, 7.807, 11.014], [8.402, 1.362, 13.601], [2.347, 2.387, 13.52], [4.376, 10.041, 11.395], [0.204, 7.961, 6.555], [2.481, 4.511, 9.781], [7.628, 2.145, 10.654], [5.884, 6.357, 12.862], [4.773, 8.572, 11.899], [1.187, 0.337, 14.0], [8.663, 4.085, 9.182], [6.928, 0.77, 10.28], [3.645, 9.864, 9.993], [9.286, 9.382, 14.212], [5.405, 4.908, 12.17], [1.887, 1.815, 9.489], [10.172, 3.112, 14.2], [9.102, 10.183, 6.76], [2.8, 1.732, 5.424], [9.939, 0.973, 8.989], [10.358, 8.101, 24.149], [4.964, 10.321, 20.9], [8.548, 5.34, 20.884], [6.857, 2.853, 24.151], [1.708, 5.216, 21.005], [1.61, 4.146, 24.523], [3.357, 1.378, 22.762], [2.009, 3.436, 15.934], [10.356, 9.352, 22.565], [3.357, 2.852, 24.149], [5.385, 2.152, 18.296], [10.297, 8.386, 20.62], [8.602, 0.323, 20.995], [2.275, 6.462, 19.369], [8.608, 1.707, 24.576], [3.357, 6.628, 22.764], [6.858, 6.628, 22.763], [8.606, 9.396, 24.523], [8.608, 5.515, 23.05], [3.384, 2.053, 18.863], [10.358, 6.63, 22.76], [1.606, 1.705, 24.574], [10.336, 6.486, 17.096], [8.25, 6.109, 17.921], [3.894, 5.102, 14.866], [10.386, 4.542, 20.254], [3.358, 8.102, 24.15], [5.107, 1.706, 24.575], [1.554, 0.224, 20.974], [1.903, 9.105, 16.002], [10.357, 1.379, 22.763], [1.284, 2.823, 20.313], [8.321, 8.131, 20.678], [5.108, 6.956, 24.575], [1.741, 2.84, 17.909], [6.856, 9.351, 22.567], [10.356, 4.103, 22.569], [2.305, 9.747, 18.436], [6.856, 9.886, 20.246], [10.309, 1.234, 20.256], [6.859, 8.1, 24.15], [0.027, 6.669, 19.542], [0.235, 6.692, 15.158], [5.103, 4.146, 24.524], [8.604, 4.148, 24.525], [0.162, 1.6, 18.338], [6.858, 1.378, 22.763], [5.285, 2.866, 20.354], [8.61, 6.955, 24.576], [5.107, 0.265, 23.05], [1.801, 6.945, 17.53], [9.043, 2.928, 20.282], [3.357, 4.102, 22.565], [3.246, 3.427, 20.513], [7.1, 3.786, 20.431], [1.606, 0.266, 23.048], [6.002, 5.483, 20.373], [5.107, 5.516, 23.051], [5.107, 9.396, 24.524], [8.606, 0.267, 23.05], [6.857, 4.101, 22.567], [1.908, 6.974, 10.632], [3.116, 9.479, 20.344], [1.605, 9.396, 24.521], [9.466, 4.61, 16.404], [10.228, 9.817, 19.29], [3.358, 9.35, 22.566], [10.358, 2.852, 24.151], [0.529, 10.162, 17.394], [1.606, 5.516, 23.051], [1.606, 6.955, 24.575], [6.355, 8.42, 19.07], [3.715, 7.902, 19.18], [5.065, 2.841, 16.459], [4.268, 8.219, 15.027], [4.43, 6.79, 17.087], [10.02, 8.487, 16.931], [6.967, 3.632, 18.278], [4.655, 9.872, 16.959], [1.812, 7.981, 20.819], [3.373, 8.539, 17.145], [0.986, 2.058, 15.047], [7.356, 0.068, 15.67], [6.723, 5.894, 15.733], [7.306, 6.795, 19.543], [6.644, 0.791, 18.861], [7.68, 3.512, 14.883], [9.907, 0.851, 15.802], [0.521, 8.502, 14.517], [1.771, 1.178, 16.601], [4.207, 2.965, 14.644], [7.705, 4.491, 16.561], [4.736, 1.038, 14.38], [3.287, 4.676, 19.064], [0.617, 4.534, 18.374], [5.588, 9.952, 15.04], [4.94, 6.463, 15.357], [5.416, 3.682, 13.214]]}, "structure_after_r2SCAN": {"cell_angstrom": [10.5, 10.5, 30.0], "elements": "O O Si O O O O O O O Si O O O Si Si O O Si Si O O Si Si O O Si O Si Si O Si Si Si Si Si O Si Si O Si O Si O O O O O Si O O O O O O Si O O O O O O O Si O O Si O O O O O Hf O O Hf O O O O O Hf Hf Hf O Hf O O O O Hf O O O Hf O O Hf Hf O O O O O O O Hf O O O Hf Hf Hf O O O O O O O O Hf O O O Hf Hf Hf O Hf O Hf O O Hf O O O O Hf Hf Hf O O O O O O O O O O Nb Nb O O Zr O O O Zr O Zr Nb O O O Zr Nb O", "tags": "01011101001011010000100101111100011100000000010100001111011111011111100021121221221111222221221111221121121221112112212122112112122221121122122111111111111111111111111111", "positions_angstrom": [[8.918, 8.432, 8.603], [3.32, 0.369, 12.212], [9.775, 1.052, 7.369], [8.094, 10.175, 10.326], [9.872, 8.045, 10.944], [5.776, 0.47, 11.299], [4.837, 8.443, 8.201], [8.645, 4.029, 12.08], [6.283, 1.078, 8.817], [0.777, 1.049, 6.782], [6.311, 7.96, 12.309], [5.702, 6.305, 5.773], [1.088, 9.688, 10.072], [4.474, 6.622, 10.069], [7.134, 6.383, 6.645], [8.953, 0.589, 14.698], [3.78, 4.45, 5.518], [2.109, 9.531, 5.657], [1.842, 8.138, 6.499], [5.511, 2.351, 8.171], [6.666, 8.614, 13.748], [2.535, 3.349, 7.472], [4.111, 5.93, 6.168], [7.864, 3.811, 10.647], [6.579, 3.515, 7.948], [1.38, 8.676, 12.549], [0.757, 0.789, 9.979], [3.832, 5.171, 11.862], [0.983, 8.324, 11.046], [8.554, 8.617, 10.19], [4.159, 5.885, 7.792], [8.142, 3.76, 7.671], [2.794, 3.078, 9.041], [2.014, 1.172, 12.606], [3.087, 5.838, 10.565], [8.809, 3.284, 13.533], [8.94, 2.442, 7.07], [2.239, 0.499, 6.355], [9.228, 8.556, 7.012], [8.087, 7.658, 6.243], [5.133, 6.892, 8.636], [8.111, 5.044, 6.646], [3.501, 2.99, 6.207], [4.367, 2.756, 9.24], [4.866, 2.257, 6.697], [0.784, 1.287, 11.538], [2.849, 6.98, 5.85], [6.461, 4.662, 10.789], [3.508, 9.333, 8.53], [3.264, 0.193, 7.636], [6.653, 6.576, 8.187], [2.259, 8.384, 8.068], [7.301, 7.897, 11.002], [8.62, 1.67, 13.494], [2.494, 2.614, 13.303], [4.435, 10.087, 11.381], [0.204, 7.961, 6.555], [2.49, 4.513, 9.795], [7.615, 2.225, 10.679], [5.976, 6.409, 12.744], [4.877, 8.649, 11.934], [1.303, 0.642, 13.947], [8.663, 4.085, 9.182], [6.972, 0.831, 10.272], [3.688, 9.846, 9.999], [9.489, 9.703, 14.098], [5.459, 4.981, 12.069], [1.903, 1.809, 9.436], [10.365, 3.478, 13.982], [9.102, 10.183, 6.76], [2.8, 1.732, 5.424], [9.939, 0.973, 8.989], [10.805, 8.652, 23.896], [5.408, 10.845, 20.641], [8.968, 5.866, 20.65], [7.304, 3.404, 23.898], [2.168, 5.72, 20.763], [2.057, 4.697, 24.27], [3.804, 1.929, 22.509], [2.302, 3.877, 15.613], [10.803, 9.903, 22.312], [3.805, 3.402, 23.896], [5.73, 2.568, 18.17], [10.751, 8.886, 20.398], [9.037, 0.868, 20.76], [2.739, 6.929, 19.146], [9.055, 2.258, 24.322], [3.804, 7.18, 22.51], [7.306, 7.179, 22.51], [9.053, 9.947, 24.27], [9.055, 6.066, 22.798], [3.729, 2.435, 18.776], [10.806, 7.181, 22.506], [2.054, 2.256, 24.32], [10.723, 6.845, 16.951], [8.674, 6.526, 17.759], [4.435, 5.47, 14.825], [10.805, 5.048, 20.027], [3.805, 8.653, 23.897], [5.554, 2.256, 24.322], [1.998, 0.736, 20.726], [2.214, 9.544, 15.815], [10.804, 1.93, 22.51], [1.654, 3.341, 20.167], [8.772, 8.643, 20.443], [5.555, 7.506, 24.322], [2.23, 3.341, 17.642], [7.304, 9.902, 22.314], [10.804, 4.654, 22.316], [2.693, 10.174, 18.21], [7.31, 10.391, 20.018], [10.743, 1.76, 20.01], [7.306, 8.652, 23.897], [0.482, 7.158, 19.314], [0.58, 7.002, 15.027], [5.55, 4.697, 24.271], [9.051, 4.699, 24.272], [0.646, 2.126, 18.114], [7.305, 1.93, 22.51], [5.679, 3.374, 20.172], [9.057, 7.506, 24.322], [5.554, 0.816, 22.797], [2.248, 7.377, 17.309], [9.448, 3.462, 20.002], [3.804, 4.653, 22.312], [3.622, 3.895, 20.314], [7.497, 4.29, 20.197], [2.053, 0.817, 22.795], [6.403, 6.002, 20.176], [5.554, 6.067, 22.798], [5.554, 9.947, 24.27], [9.053, 0.818, 22.797], [7.304, 4.652, 22.314], [1.918, 6.995, 10.645], [3.552, 9.98, 20.078], [2.053, 9.947, 24.268], [9.832, 4.959, 16.235], [10.638, 10.322, 19.075], [3.805, 9.901, 22.313], [10.805, 3.403, 23.898], [0.94, 10.61, 17.196], [2.054, 6.067, 22.798], [2.053, 7.506, 24.322], [6.786, 8.927, 18.857], [4.159, 8.349, 18.969], [5.123, 3.138, 16.388], [4.384, 8.635, 14.918], [4.981, 7.291, 16.851], [10.438, 8.886, 16.735], [7.26, 4.085, 18.059], [5.001, 10.306, 16.812], [2.254, 8.483, 20.586], [3.735, 8.908, 16.887], [1.182, 2.45, 14.854], [7.587, 0.387, 15.519], [7.182, 6.336, 15.537], [7.716, 7.303, 19.336], [7.108, 1.29, 18.641], [7.912, 3.841, 14.794], [10.146, 1.253, 15.688], [0.748, 8.849, 14.463], [2.155, 1.639, 16.35], [4.325, 3.275, 14.573], [8.07, 4.916, 16.392], [4.897, 1.357, 14.276], [3.642, 5.052, 18.768], [1.04, 5.006, 18.138], [5.792, 10.31, 14.932], [5.417, 6.936, 15.082], [5.585, 3.771, 13.101]]}, "run_times": ["melt and quench of 2 cells with the learned potential PET-MAD, 64 runs (170 atoms): 2,002 to 7,638 s each on 4 vCPUs (AMD EPYC, Intel Xeon).", "r²SCAN relaxation, 128 runs (170 atoms): 120 to 1,322 s each on 16 vCPUs (AMD EPYC, Intel Xeon).", "HSE06 single point, 4 runs (170 atoms): 693 to 792 s each on 16 vCPUs (AMD EPYC)."]}